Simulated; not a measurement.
{"formula": "MnH2Cl2", "space_group": "C2/m", "property": "refractive index and optical absorption", "method": {"name": "r²SCAN+U+rVV10 by independent particles, moved to HSE06's gap, without excitons, local fields, phonons or spin–orbit coupling", "program": "dft", "known_error": "We have no test on magnets, and in our tests on 54 other crystals with direct gaps over 1.2 eV, it missed the refractive index measured below the gap by 3% on average."}, "notes": ["In a magnet one shift for all transitions is crude, and those within an ion's own shell, which colour many such crystals, are missing. Local fields would lower the index and the absorption most for light polarised perpendicular to its layers. In our tests on four layered semiconductors, that index less the one within the layers was 0.2 to 0.6 too high, so a large birefringence may be half the real one, and a small one many times too small or of the wrong sign.", "The onsets share the error of HSE06's gap. We have no test on such salts of divalent manganese, and in our tests on ten ionic halides without moments, to which it gave 4 to 6 eV, HSE06 was 1.1 to 2.6 eV narrower than the measured band gap.", "Coordinates of k are in the reciprocal axes of the conventional cell.", "The remaining notes are on the crystal's structure and ground state.", "In our tests on five chlorides and bromides, the gap in r²SCAN with a U was up to 1.5 eV too narrow.", "r²SCAN+U+rVV10 can choose the wrong magnetic order, or give one to a crystal that really has none."], "caution": "The crystal's structure or ground state is in some doubt; see the notes after the results.", "values": {"refractive_index_at_long_wavelengths": 1.65, "electronic_permittivity": 2.74, "refractive_index_at_589_nm": 1.68, "refractive_index_at_589_nm_by_polarisation": {"at 7° from c": 1.64, "along b": 1.68, "nearly perpendicular to the bc plane": 1.71}, "birefringence_at_long_wavelengths": 0.062, "birefringence_at_589_nm": 0.066, "abbe_number": 43, "onset_of_direct_absorption_at_1_per_μm_eV": 6.48, "onset_above_band_gap_eV": 1.85, "onset_of_direct_absorption_at_10_per_μm_eV": 6.62, "direct_absorption_at_589_nm_per_μm": 0, "efficiency_of_an_ideal_solar_cell_0.5_μm_thick_by_direct_absorption_percent": 0.0}, "structure": {"cell": {"a": 6.384, "b": 3.688, "c": 8.172, "beta": 90.67}, "sites": [["Mn", "2a", 0, 0, 0], ["H", "4i", 0.0561, 0, 0.513], ["Cl", "4i", 0.3309, 0, 0.8294]], "relaxed_in": "r²SCAN+U+rVV10 (U = 1.7 eV on Mn)", "starting_structure": "a calculated one from the Alexandria database"}, "ground_state": {"method": "r²SCAN+U+rVV10", "program": "dft", "energy_above_hull_meV_per_atom": 8, "magnetic_order": "ferromagnetic", "kind_of_order_is_decided_in_this_method": false}, "notes_on_the_results": {"notes": ["Every transition is moved up by 0.84 eV, which makes the least direct gap 5.74 eV, as in HSE06. The band gap in HSE06 is 4.63 eV, and without a phonon or the flip of a spin nothing is absorbed between the two.", "The transition across r²SCAN+U+rVV10's least direct gap, at the zone-boundary point k = (0, 0, 0.5), is forbidden or nearly so: its Kane energy 2|p|²/m is under 0.01 eV. The first transition at that point whose mean Kane energy is 1 eV or more lies 0.86 eV higher.", "Direct absorption that is under 1 per μm, but can still matter in a thick piece, begins at the least direct gap of 5.74 eV.", "The polarisations' onsets lie close together: their spread, from where one reaches 1 per μm to where all do, is 0.01 eV.", "Up to 13 eV, the mean ε₂, smoothed by 0.1 eV, has peaks of 3.0 at 7.5 eV, 3.5 at 8.7 eV and 4.0 at 11.2 eV.", "The remaining notes are on the crystal's structure and ground state.", "The magnetic order is undecided, since the lowest states are too close to rank with confidence."]}, "run_times": {"this_property": ["HSE06 single point with band energies (5 atoms, 50 k-points, bands at 4 k-points, spin-polarised): 10 s on 16 vCPUs (AMD EPYC).", "r²SCAN+U+rVV10 single point with independent-particle optics (5 atoms, 400 k-points, 100-point k-mesh for the optics, 43 bands, k·p interpolation between the k-points, spin-polarised): 48 s on 4 vCPUs (AMD EPYC).", "r²SCAN+U+rVV10 single point with independent-particle optics (5 atoms, 400 k-points, 1 k-point for the optics, 17 empty bands, spin-polarised): 36 s on 4 vCPUs (AMD EPYC).", "Together these used 8.3 vCPU-minutes."]}}